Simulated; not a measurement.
{"formula": "BaGa4Ge3", "space_group": "P4/mmm", "property": "Bader charges", "method": {"name": "r²SCAN, with Bader's analysis of the density", "program": "our DFT code", "known_error": "In our tests on over 100 crystals, our DFT code's and VASP's mean charges of an element differed by 0.01 e in the median, and by about 0.3 e at most, in perchlorates, where our DFT code's match a calculation with all the electrons."}, "notes": ["Sites are numbered by element in the order of the structure's list, and are given only where an element's atoms differ by 0.05 e or more.", "A Bader charge is not an oxidation state: in a salt it's usually smaller, and in an alloy it also counts how the atoms share the space.", "Our own script averages the atoms' charges, and gives any maximum of the density on a bond between two like atoms of a non-metal or metalloid to those atoms.", "Electrons between the atoms, as in an electride, count as an atom's unless the density has a maximum there."], "structure": {"cell": {"a": 4.882, "c": 7.329}, "sites": [["Ba", "1a", 0, 0, 0], ["Ga", "4i", 0, 0.5, 0.3258], ["Ge", "1b", 0, 0, 0.5], ["Ge", "2h", 0.5, 0.5, 0.1763]], "relaxed_in": "r²SCAN", "starting_structure": "a calculated one from the Alexandria database"}, "values": {"mean_charges_e": {"Ba": 1.25, "Ga": 0.06, "Ge": -0.49}, "charges_of_unlike_sites_e": {"Ge1": -0.54, "Ge2": -0.47}, "mean_basin_volumes_Å3": {"Ba": 26.1, "Ga": 19.5, "Ge": 23.5}}, "ground_state": {"method": "r²SCAN", "program": "our DFT code", "energy_above_hull_meV_per_atom": 121, "magnetic_order": "none"}, "run_times": {"this_property": ["Our DFT code, r²SCAN single point with Bader charges (8 atoms, 490 k-points): 29 s on 4 vCPUs (Intel Xeon)."]}}